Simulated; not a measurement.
{"formula": "Fe2NiIr", "space_group": "Cmmm", "property": "magnetic ground state among collinear orders", "method": {"name": "r²SCAN", "program": "dft", "known_error": "On metals of V to Ni other than oxides and halides in our tests, it told rightly whether a magnet has a net moment or is an antiferromagnet in 82 of 96, made strong magnets' net moments 14% too large on average, and gave moments to 13 of 22 that have no magnetic order. Its competing phases and elements may have used any of our builds. Put on one zero, their energies agreed within 0.13 meV per atom in nine of ten, but about one magnetic run in fifty ended in another state."}, "notes": ["The moments are spins alone, and a site's is that within a sphere whose radius is about 0.4 of its atom's shortest bond.", "The values with spin–orbit coupling rest on a further run, with no atom moved and the spins started along c. All the others leave it out.", "r²SCAN puts the magnetic metals Cr, Fe and Co too low in energy beside many of their compounds, so one that has been made can seem unstable, most of all where that element is among its competing phases.", "Plain r²SCAN's moments in the antiferromagnetic metals that we tested were about right where the measured ones are large, but 1 to 2 μB too high where those are about 2 μB or less. Plain r²SCAN also gives moments, small or large, to many metals that have no magnetic order."], "caution": "Some of these results are doubtful; see the notes after them.", "structure": {"cell": {"a": 5.323, "b": 6.797, "c": 2.75}, "sites": [["Fe", "4e", 0.25, 0.25, 0], ["Ni", "2c", 0.5, 0, 0.5], ["Ir", "2d", 0, 0, 0.5]], "relaxed_in": "r²SCAN", "starting_structure": "a calculated one from the Alexandria database"}, "values": {"magnetic_order": "antiferromagnetic", "kind_of_order_is_decided_in_this_method": true, "net_moment_μB_per_formula_unit": 0.0, "site_moments_μB": {"Fe": [3.16, -3.16]}, "with_spin_orbit": {"sizes_of_spin_moments_μB": {"Fe": 3.15}}, "without_it_on_the_same_k_points": {"sizes_of_spin_moments_μB": {"Fe": 3.16}}, "list_of_orders": [{"order": "the ground state's order (spins opposed in none of the Fe–Fe pairs at 2.67 Å, all at 2.74 Å and none at 3.43 Å)", "energy_meV_per_magnetic_atom": -3.8}, {"order": "parallel spins", "energy_meV_per_magnetic_atom": 0}, {"order": "spins opposed in none of the Fe–Fe pairs at 2.67 Å, half at 2.74 Å and none at 3.43 Å", "energy_meV_per_magnetic_atom": 19.8}, {"order": "spins opposed in all of the Fe–Fe pairs at 2.67 Å, all at 2.74 Å and all at 3.43 Å", "energy_meV_per_magnetic_atom": 39}]}, "ground_state": {"method": "r²SCAN", "program": "dft", "energy_above_hull_meV_per_atom": 68}, "notes_on_the_results": {"notes": ["By their coarse meshes of k-points, the list's energies can be several meV off.", "Spins are parallel out to 2.66 Å, and opposed in all of the Fe–Fe pairs at 2.75 Å and in none at 3.40 Å. The spins form alternating (001) layers, 2.8 Å apart.", "This is the lowest state found from 12 collinear starts. The list's distances and energies, per Fe, are from rougher runs with fewer k-points, on the structure relaxed from parallel spins. With the two compared states relaxed and with the full k-points, this state lies 6.0 meV per Fe below parallel spins. The list leaves out further states, from +43 up."]}}